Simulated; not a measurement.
{"formula": "SrLa3MgAlO8", "space_group": "Amm2", "property": "dielectric response", "method": {"name": "r²SCAN perturbation theory, at 0 K", "program": "dft", "known_error": "In our tests against measurements, in r²SCAN, electronic permittivities of main-group and closed-shell compounds were typically 4% too high (65 crystals), and static ones from 20 to 40 were 16% off (20, mostly measured at room temperature)."}, "notes": ["The indices and the reflectance, at normal incidence, hold well below the gap and above the vibrations, and the polarisability is by Clausius and Mossotti's relation. A single permittivity is a mean over directions, and the single index and the reflectance follow from the mean electronic permittivity. The principal indices are listed lowest first, and the birefringence is their spread.", "Tensors have x along a and y in the plane of a and b, and a Born tensor is that of the atom at its site's listed position, with a row for each direction of the field. An element's sites are numbered in the structure's order.", "The listed frequencies are harmonic, at Γ and transverse, with each degenerate set given once. Stability away from Γ wasn't calculated.", "The static permittivity is for a cell that keeps its shape, so it leaves out any part from a piezoelectric strain.", "The remaining notes are on the crystal's structure and ground state.", "The gap in r²SCAN is typically 20 to 30% too narrow, by our tests."], "structure": {"cell": {"a": 5.396, "b": 5.415, "c": 12.601}, "sites": [["Sr", "2a", 0, 0, 0], ["La", "2a", 0, 0, 0.2799], ["La", "2b", 0.5, 0, 0.5041], ["La", "2b", 0.5, 0, 0.7825], ["Mg", "2b", 0.5, 0, 0.1374], ["Al", "2a", 0, 0, 0.6434], ["O", "2a", 0, 0, 0.4734], ["O", "2a", 0, 0, 0.8037], ["O", "2b", 0.5, 0, 0.3171], ["O", "2b", 0.5, 0, 0.968], ["O", "8f", 0.2435, 0.2397, 0.6443]], "relaxed_in": "r²SCAN", "starting_structure": "a calculated one from the Materials Project"}, "values": {"static_permittivity": 33.8, "electronic_permittivity": 4.25, "ionic_permittivity": 29.6, "refractive_index": 2.06, "principal_refractive_indices": [2.037, 2.045, 2.102], "birefringence": 0.066, "reflectance_below_the_gap": 0.12, "electronic_polarisability_Å3_per_formula_unit": 22.8, "static_permittivity_tensor": [[34.6, 0, 0], [0, 38.6, 0], [0, 0, 28.2]], "electronic_permittivity_tensor": [[4.18, 0, 0], [0, 4.15, 0], [0, 0, 4.42]], "born_charges_e": [{"site": "Sr", "mean": 2.49, "tensor": [[2.34, 0, 0], [0, 2.43, 0], [0, 0, 2.7]]}, {"site": "La1", "mean": 4.16, "tensor": [[3.9, 0, 0], [0, 4.23, 0], [0, 0, 4.35]]}, {"site": "La2", "mean": 4.17, "tensor": [[3.95, 0, 0], [0, 3.72, 0], [0, 0, 4.83]]}, {"site": "La3", "mean": 4.0, "tensor": [[3.95, 0, 0], [0, 3.61, 0], [0, 0, 4.45]]}, {"site": "Mg", "mean": 2.04, "tensor": [[1.89, 0, 0], [0, 2.09, 0], [0, 0, 2.13]]}, {"site": "Al", "mean": 2.83, "tensor": [[2.91, 0, 0], [0, 2.58, 0], [0, 0, 2.99]]}, {"site": "O1", "mean": -2.54, "tensor": [[-2.57, 0, 0], [0, -1.84, 0], [0, 0, -3.23]]}, {"site": "O2", "mean": -2.47, "tensor": [[-2.58, 0, 0], [0, -2.5, 0], [0, 0, -2.32]]}, {"site": "O3", "mean": -2.6, "tensor": [[-2.43, 0, 0], [0, -2.44, 0], [0, 0, -2.94]]}, {"site": "O4", "mean": -2.51, "tensor": [[-1.87, 0, 0], [0, -2.57, 0], [0, 0, -3.08]]}, {"site": "O5", "mean": -2.39, "tensor": [[-2.37, 0.21, 0.17], [0.21, -2.33, -0.15], [0.11, -0.18, -2.47]]}], "infrared_active_frequencies_cm-1": [50, 76, 95, 97, 114, 132, 133, 151, 158, 163, 168, 208, 211, 225, 234, 241, 254, 258, 271, 277, 284, 310, 382, 390, 395, 421, 425, 428, 457, 533, 533, 543, 562, 706, 708, 738], "permittivity_that_each_adds": [2.69, 3.4, 0.12, 0.62, 3.26, 1.56, 0.06, 0.1, 3.2, 4.96, 0.05, 3.18, 0.06, 3.84, 0.3, 0.1, 0.01, 0.0, 0.03, 0.42, 0.01, 0.0, 0.01, 0.16, 0.01, 0.11, 0.53, 0.5, 0.01, 0.04, 0.05, 0.0, 0.0, 0.09, 0.1, 0.0], "other_optical_frequencies_cm-1": [173, 301, 527], "highest_polar_longitudinal_frequency_cm-1": 751}, "ground_state": {"method": "r²SCAN", "program": "dft", "energy_above_hull_meV_per_atom": 5, "magnetic_order": "none"}, "notes_on_the_results": {"notes": ["Of the 29.6 that the ions add to the mean permittivity, 4.96 comes from the vibration at 163 cm⁻¹ (kinetic energy 65% O and 22% Sr), 3.84 from that at 225 cm⁻¹ (54% O, 22% Sr and 15% La) and 3.40 from that at 76 cm⁻¹ (73% La and 27% O). The lowest vibration that adds 0.1 or more is at 50 cm⁻¹ (68% O and 31% La), and adds 2.69. The polar vibrations' mean frequency, weighted by what each adds and taken over inverse squares, is 107 cm⁻¹.", "The lowest optical vibration's kinetic energy is 68% O and 31% La, and the highest one's 100% O."]}, "run_times": {"this_property": ["r²SCAN DFPT Γ-point phonons, permittivity and Born charges with their ground state (14 atoms, 75 k-points, further k-points of its own for the field's response): 3.6 min on 4 vCPUs (AMD EPYC 7R32).", "r²SCAN DFPT Γ-point phonons with their ground state (14 atoms, 200 k-points): 1.7 min on 4 vCPUs (AMD EPYC 9R45).", "Together these used 21 vCPU-minutes."]}}